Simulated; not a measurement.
{"formula": "C5H5ClN2", "space_group": "P2_1/c", "property": "relaxed structure and formation energy", "method": {"name": "r²SCAN+rVV10", "program": "dft", "known_error": "On molecular and organic crystals with hydrogen in our tests, none with a Hubbard U, it put 14 formation energies 0.1 eV per atom below their measured enthalpies, and made volumes 5% too small, on average. Its competing phases and elements may have used any of our builds. Put on one zero, their energies agreed within 0.13 meV per atom in nine of ten, but about one magnetic run in fifty ended in another state."}, "notes": ["The hull is built from a list of measured and predicted phases of these elements, in the same method. Most of those were relaxed by a learned potential and then loosely by DFT, which in a few left the potential's cell as it was.", "The formation energy leaves out zero-point energy, which matters with so much hydrogen, and in our tests those of compounds rich in N–H bonds lay 0.06 to 0.19 eV per atom below their measured enthalpies.", "The cohesive energy is relative to free atoms, and not to free molecules.", "An organic compound can lie far above the hull and still keep, since its bonds change only over high barriers.", "The groups are judged by their atoms' distances, and leave out bonds to metals.", "A label such as C1 counts that element's sites, in the structure's order.", "The formation energy is relative to graphite, H₂ molecules, N₂ molecules and Cl₂ molecules.", "In a crystal of molecules, the gap in r²SCAN+rVV10 was typically 35 to 45% narrower than by G₀W₀ in our tests."], "values": {"formation_energy_eV_per_atom": -0.086, "energy_above_hull_meV_per_atom": 284, "cohesive_energy_eV_per_atom": 4.79, "band_gap_eV": 3.15, "gap_is_direct": false, "least_direct_gap_eV": 3.17, "density_g_per_cm3": 1.54, "volume_Å3_per_atom": 10.65, "magnetic_order": "none", "covalent_groups_of_non_metals_per_formula_unit": {"C5H5ClN2": 1}, "dimensions_of_bonding": 0, "is_polar": false, "nearest_neighbours_Å": {"H–N": 1.01, "C–H": 1.08, "C–N": 1.31, "C–Cl": 1.75}, "neighbours": {"C1": "1 H at 1.08 Å, 1 N at 1.34 Å and 1 C at 1.39 Å (N–C–C 122°)", "C2 and C3": "1 H at 1.08 Å and 2 C at 1.38 to 1.40 Å (C–C–C 119 to 120°)", "C4": "1 N at 1.36 Å and 2 C at 1.40 and 1.41 Å", "C5": "1 N at 1.31 Å, 1 C at 1.41 Å (N–C–C 125°) and 1 Cl at 1.75 Å", "H1, H2 and H3": "1 C at 1.08 Å", "H4": "1 N at 1.02 Å, facing 1 N at 1.99 Å (N–H···N 170°)", "H5": "1 N at 1.01 Å, facing 1 N at 2.73 Å (N–H···N 134°)", "N1": "2 C at 1.31 and 1.34 Å (119° apart)", "N2": "2 H at 1.01 and 1.02 Å (118° apart) and 1 C at 1.36 Å", "Cl": "1 C at 1.75 Å"}, "lowest_mixture_of_other_formulas": [{"formula": "NH4Cl", "space_group": "P-43m", "share_of_atoms": 0.462, "formation_energy_eV_per_atom": -0.706, "structure_is_from": "the Materials Project"}, {"formula": "C", "share_of_atoms": 0.346}, {"formula": "C3H6N6", "space_group": "P2_1/c", "share_of_atoms": 0.192, "formation_energy_eV_per_atom": -0.23}], "energy_above_that_mixture_meV_per_atom": 284}, "measured": ["The calculation began from the structure of COD 4508709 (doi:10.1021/cg060117k).", "Measured: volume 10.39 Å³/atom (100 K, diffraction).", "Measured: volume 11.54 Å³/atom (298 K, diffraction)."], "structure": {"cell": {"a": 6.52, "b": 7.435, "c": 11.988, "beta": 107.66}, "sites": [["C", "4e", 0.0185, 0.1279, 0.2549], ["C", "4e", 0.065, 0.6406, 0.366], ["C", "4e", 0.057, 0.2207, 0.0713], ["C", "4e", 0.2629, 0.2116, 0.6294], ["C", "4e", 0.3272, 0.2309, 0.7521], ["H", "4e", -0.0029, 0.2315, 0.9767], ["H", "4e", 0.0703, 0.5656, 0.1923], ["H", "4e", 0.2235, 0.5872, 0.4105], ["H", "4e", 0.3454, 0.1512, 0.4829], ["H", "4e", 0.5425, 0.1078, 0.6145], ["N", "4e", 0.2135, 0.1925, 0.3124], ["N", "4e", 0.386, 0.1297, 0.5711], ["Cl", "4e", 0.4207, 0.6478, 0.6681]], "relaxed_in": "r²SCAN+rVV10", "before_relaxation": {"source": "a measured one from the Crystallography Open Database", "space_group": "P2_1/c", "cell": {"a": 6.446, "b": 8.022, "c": 12.108, "beta": 106.51}, "sites": [["C", "4e", 0.0236, 0.118, 0.2565], ["C", "4e", 0.0562, 0.629, 0.3603], ["C", "4e", 0.0636, 0.2098, 0.0791], ["C", "4e", 0.2608, 0.2198, 0.6352], ["C", "4e", 0.3232, 0.2384, 0.7545], ["H", "4e", 0.0113, 0.2174, 0.9993], ["H", "4e", 0.0573, 0.5621, 0.2026], ["H", "4e", 0.1896, 0.5824, 0.3981], ["H", "4e", 0.34, 0.143, 0.504], ["H", "4e", 0.492, 0.105, 0.611], ["N", "4e", 0.2134, 0.1842, 0.3147], ["N", "4e", 0.3816, 0.1354, 0.5781], ["Cl", "4e", 0.4333, 0.6493, 0.667]]}}, "notes_on_the_results": {"notes": ["DFT reaches this structure both by itself and after a learned potential has taken the relaxation's first steps. No distortion of lower symmetry was looked for, except any that an order of spins or orbitals brings, so the crystal may be unstable against one.", "Its volume ends 8% smaller and its cell's b ends 7% shorter than in the measured structure from which it began. The calculation leaves out thermal and zero-point expansion.", "The strongest bonds, judged by their lengths, form separate C₅H₅N₂Cl groups, and the shortest contact between those is H–N at 1.99 Å. Between atoms other than H it is N–N at 3.00 Å.", "Another structure of this formula, a measured one (COD 2230214) in space group P2_1/c too, made of separate C₅H₅N₂Cl molecules whose atoms are bonded differently, lies 8 meV per atom below the crystal. That structure has a formation energy of −0.093 eV per atom and 10.6 Å³ per atom, and is listed with 52 atoms in its primitive cell. On its own mesh of k-points, that structure's gap is 3.1 eV in r²SCAN+rVV10.", "No moments survive from a start with parallel spins.", "The band gap is indirect, from Γ to a point near k = (0.22, 0.22, −0.11). At their nearest, the two edges' k-points lie 0.28 Å⁻¹ apart. The least direct gap lies at a point near k = (0, 0.16, 0). Here k is in the reciprocal axes of the conventional cell."]}, "run_times": {"relaxation_and_ground_state": ["The learned potential PET-MAD, first guess at the structure, which DFT may not use (52 atoms): 22 s on 4 vCPUs (AMD EPYC).", "r²SCAN+rVV10 single point, 2 runs (52 atoms, 16 k-points, spin-polarised): 7 to 15 s each on 16 vCPUs.", "r²SCAN+rVV10 relaxation, 5 runs (52 atoms): from 6 s (24 k-points, 2 steps) to 55 s (16 k-points, 16 steps) on 16 vCPUs, summing to 92 s.", "r²SCAN+rVV10 single point with band energies, 3 runs (52 atoms, 24 k-points): from 5 s (bands at 19 k-points) to 23 s (bands at 29 k-points) on 16 vCPUs, summing to 39 s.", "Together these used 42 vCPU-minutes."]}}